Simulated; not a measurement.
{"formula": "Ag2RhBr6", "space_group": "P-31m", "property": "orbital make-up of the electronic states", "method": {"name": "r²SCAN+rVV10, with Löwdin's projections of the states", "program": "our DFT code", "known_error": "In our tests on 61 crystals, our DFT code and VASP agreed within 0.05 eV on a centre and 1 point on a share nine times in ten, but another choice of orbitals often changes a share by 10 to 60% of itself, and typically moves a centre by 0.1 eV, or by 0.3 for an early metal's d and 0.7 for a metal's p."}, "notes": ["Our DFT code projects the states on free atoms' orbitals, made orthogonal by Löwdin's method, and our own script averages over energy, so counts and shares are approximate.", "A shell's centre is the mean energy of the middle 80% of its filled states, over all its element's atoms, and its marks are the means around their 10% and 90% points. Its count includes its share of the bonds, so a formally empty shell has one too.", "Energies are from the Fermi level, and states are counted down to −12 eV, or −17 for Br 4p. A shell may have gaps between its marks, so its centre is a mean and needn't be a level. Weight in a distant band can pull a mark far out, and the centre too.", "Densities of states are of both spins, and are converged to about 5%, except beside narrow peaks and in dips. Those at the Fermi level are averaged over about 0.1 eV, so beside a steep edge they take in its tail.", "The rest of the states lies in shells that aren't named, such as most elements' outer s, or in no orbital, as between the atoms. Most metals' empty p shells aren't projected on, so their neighbours' counts and shares take in part of that weight.", "These states are calculated without spin–orbit coupling, which would split Br 4p.", "The remaining notes are on the crystal's structure and ground state.", "Without a U, r²SCAN+rVV10 can turn an insulating oxide or halide with moments into a metal.", "r²SCAN+rVV10 can give a metal moments that are too large, or that the real one lacks, and can choose the wrong order."], "caution": "The crystal's structure or ground state is in some doubt; see the notes after the results.", "structure": {"cell": {"a": 6.761, "c": 6.028}, "sites": [["Ag", "2c", "1/3", "2/3", 0], ["Rh", "1a", 0, 0, 0], ["Br", "6k", 0.2984, 0, 0.2417]], "relaxed_in": "r²SCAN+rVV10", "starting_structure": "a calculated one, made by putting other elements into a structure from the Materials Project or the Crystallography Open Database and relaxing it with the learned potential PET-OMat"}, "values": {"filled_shells": {"Ag 4d": {"electrons_per_atom": 9.8, "centre_eV": -2.72, "lower_mark_eV": -4.1, "upper_mark_eV": -1.0}, "Rh 4d": {"electrons_per_atom": 7.8, "centre_eV": -2.54, "lower_mark_eV": -4.6, "upper_mark_eV": -0.7}, "Br 4p": {"electrons_per_atom": 5.3, "centre_eV": -2.76, "lower_mark_eV": -4.6, "upper_mark_eV": -0.5}}, "states_at_the_fermi_level_per_eV_per_atom": 0.84, "mean_states_per_eV_per_atom_in_ranges_from_the_fermi_level": {"−1.5 to 0 eV": 1.01, "−0.3 to 0 eV": 1.28, "0 to 0.3 eV": 0.38, "0 to 1.5 eV": 0.099}, "shares_at_the_fermi_level_percent": {"Br 4p": 65, "Ag 4d": 26, "Rh 4d": 8, "the rest": 1}, "states_at_the_fermi_level_per_eV_per_atom_of_its_element": {"Ag 4d": 0.98, "Rh 4d": 0.63, "Br 4p": 0.81}}, "ground_state": {"method": "r²SCAN+rVV10", "program": "our DFT code", "energy_above_hull_meV_per_atom": 26, "magnetic_order": "ferromagnetic", "kind_of_order_is_decided_in_this_method": false}, "notes_on_the_results": {"notes": ["Within 1.5 eV of the Fermi level the density of states, per eV and atom and averaged over about 0.1 eV, is highest (1.35) at −0.20 eV. It stays above half of that from −0.58 to +0.08 eV. Unaveraged, it is under 0.002, as in a gap or a very light band, from about +0.24 to +1.39 eV.", "The remaining notes are on the crystal's structure and ground state.", "The magnetic order is undecided, since the lowest states are too close to rank with confidence."]}, "run_times": {"this_property": ["Our DFT code, r²SCAN+rVV10 single point with density of states (9 atoms, 6×6×6 k-mesh, 11×11×11 k-mesh for the density of states, spin-polarised): 24 s on 16 vCPUs (AMD EPYC)."]}}